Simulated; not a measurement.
{"formula": "CoAs3", "space_group": "Im-3", "property": "the electronic and static permittivities, Born charges and optical vibrations at Γ", "method": {"name": "a repeat of the dielectric response, starting from the crystal as relaxed in r²SCAN", "program": "VASP 6.6.1; our DFT code", "as_run": ["The electronic permittivity wasn't repeated. In r²SCAN the least direct gap is only 0.18 eV, which is under the limit that we set for relying on the response to a field. The ions' part of the permittivity wasn't repeated."], "the_first_calculation_in_general": "Perturbation theory gives the electronic permittivity and, except in most magnets, the Born charges. Where it can't take the ground state's functional, another stands in. Harmonic vibrations give the ions' part. Against measurements, r²SCAN's electronic permittivity was typically 5% off (HSE06's 2%), at worst 31% high or 66% low, and the top frequency 3%. Across 120 crystals, r²SCAN's static permittivity was typically 4% off below 20, and 21% above. Our DFT code gives the electrons' response and force constants. A repeat uses VASP. Our own scripts take slopes where runs give only forces or Berry phases, impose symmetry and sum rules, find the modes, and apply Gonze and Lee's formulas."}, "caution": "Some of these results are doubtful; see the notes after them.", "values": {"lowest_optical_vibration_at_Γ_in_cm⁻¹": 124, "highest_vibration_at_Γ_without_the_longitudinal_shift_in_cm⁻¹": 319}, "structure": {"cell": {"a": 8.201}, "sites": [["Co", "8c", 0.25, 0.25, 0.25], ["As", "24g", 0, 0.1507, 0.3418]], "relaxed_in": "r²SCAN", "starting_structure": "a measured one from the Crystallography Open Database"}, "notes_on_the_results": {"notes": ["The electronic permittivity wasn't repeated. In r²SCAN the least direct gap is only 0.18 eV, which is under the limit that we set for relying on the response to a field. The ions' part of the permittivity wasn't repeated.", "The Born charges weren't repeated either, so only the lowest and highest transverse frequencies count as repeated.", "VASP calculated the vibrations at Γ from displacements in r²SCAN, for the crystal as our DFT code relaxed it.", "Optical vibrations at Γ run from 124 to 319 cm⁻¹, and number 45. The lowest one's kinetic energy is 98% As, and the highest one's 75% Co and 25% As. In a polar crystal these are the transverse frequencies."]}, "run_times": {"this_calculation": ["Our DFT code, r²SCAN DFPT Γ-point phonons with their ground state (16 atoms, 6×6×6 k-mesh): 15 min on 16 vCPUs (AMD EPYC)."]}}